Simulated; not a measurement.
{"formula": "BeGeN2", "space_group": "I-42d", "property": "point defect", "of": {"defect": "O on N's site"}, "method": {"name": "r²SCAN supercell at one k-point, searched from several starting structures in PBEsol, corrected for its size, and set against HSE06's band edges", "program": "VASP 6.6.1, with our DFT code for the band edges and the permittivity, and pydefect 0.10.1 for the correction"}, "notes": ["Charges from +1 to −1 were calculated, in a supercell of 96 atoms whose images lie 9.8 Å apart. There, at one mean-value k-point, away from Γ, VASP relaxed eleven defect structures with PBEsol, and then, with r²SCAN, the best at each charge that the defect held. A relaxation stops, often at its first step in the second functional, once it is predicted to gain under 4 meV more in the first or 8 meV in the second, and that gain is counted. One that runs out of steps may have up to 50 meV left. The size correction (after Kumagai and Oba) uses a static permittivity of 8.9 to 9.5 by axis.", "The remaining notes are on the crystal's structure and ground state.", "The gap in r²SCAN is typically 20 to 30% too narrow, by our tests."], "caution": "Some of these results are doubtful; see the notes after them.", "values": {"host_band_gap_eV": 4.46, "stable_charges": null, "transition_levels": [{"charges": "+1/0", "above_valence_band_eV": null, "below_conduction_band_eV": null}, {"charges": "0/-1", "above_valence_band_eV": null, "below_conduction_band_eV": null}], "formation_energy_with_fermi_level_at_valence_band_top_eV": {"+1": -0.54, "0": null, "-1": 6.71}, "formation_energy_with_fermi_level_in_mid_gap_eV": 1.69, "growth_for_these_energies": {"chemical_potentials_from_elements_at_0_K_eV": {"O": -4.43, "N": -0.76}, "in_equilibrium_with": ["elemental Ge", "solid Be₃N₂ from the Materials Project", "solid BeO from the Materials Project"]}, "unpaired_electrons": {"+1": 0, "0": 1, "-1": 0}}, "structure": {"cell": {"a": 4.177, "c": 8.429}, "sites": [["Be", "4a", 0, 0, 0], ["Ge", "4b", 0, 0, 0.5], ["N", "8d", 0.2321, 0.25, 0.125]], "relaxed_in": "r²SCAN", "starting_structure": "a calculated one from the Alexandria database"}, "ground_state": {"method": "r²SCAN", "program": "our DFT code", "energy_above_hull_meV_per_atom": 0, "magnetic_order": "none"}, "notes_on_the_results": {"notes": ["Aligned by the mean electrostatic potential, HSE06's valence-band top lies 0.60 eV below r²SCAN's, and its conduction-band bottom 0.07 eV above r²SCAN's, whose gap is 3.79 eV with the supercell's settings. Unless it is said below, a deep level stays put while those edges move, so its depth changes by that edge's shift.", "The charges' crossing (+1/−1) lies 3.63 eV above the valence-band top.", "At a charge of +1, it has 2 Be at 1.85 Å and 2 Ge at 1.93 Å, where N had 2 Be at 1.77 Å and 2 Ge at 1.86 Å. At a charge of −1, it has 2 Be at 1.58 Å, where N had 2 Be at 1.77 Å and 2 Ge at 1.86 Å (of which 2 Ge are now 2.19 Å away), and lies 0.6 Å off the site. At a charge of 0 the defect has the localised electron. 35% of its orbital is on one Ge, with 20% on one O and 19% in all on two N nearby. The Ge's 3 bonds to N, of 1.84 Å, lengthen by between 0.04 and 0.07 Å, and its bond to O, of 1.93 Å, lengthens by 0.34 Å.", "By these energies the crystal can't form from N₂ at 1000 K and 1 bar (−1.03 eV for N), so the growth that needs the least of that gas is taken, whether or not it is the best.", "The following capture's numbers are only for information, and aren't settled, since the energy of one of its two charges isn't. At a charge of 0 the defect can capture a hole from the valence-band top, which frees 3.48 eV. The atoms then move, by 2.2 amu^½ Å in mass-weighted distance, and give 1.56 eV to phonons, so the emission peaks at 1.92 eV. Of that relaxation, 0.18 eV is the correction for the cell's size, mostly for the ions' polarisation beyond it. The motion and its forces are only those within the cell. By the forces that set off that motion, the phonons' mean energy is 62 meV, and so the Huang–Rhys factor is 25. That makes the band 0.73 eV wide at half its height in the cold, and 0.80 eV at 300 K. The two states' parabolas cross 0.59 eV up, which is the classical barrier to capture without light. Any error in HSE06's gap passes into these energies.", "At a charge of 0 the electron is loosely trapped. In our tests such ones came out up to 1.1 eV deeper than in HSE06, so that charge's energy and levels aren't settled.", "These numbers aren't settled, and are only for information. The charges that came out stable are +1, 0 and −1. With the Fermi level at the valence-band top, the formation energy came out at 2.94 eV at a charge of 0. A localised carrier's energy is from an orbital of the distorted cell without it, and moves with its band edge from r²SCAN to HSE06. Counted from the valence-band top, the runs put the level (+1/0) at 3.48 eV and the level (0/−1) at 3.77 eV.", "With the Fermi level less than 0.54 eV above the valence-band top its energy is below zero, so it would form until it had pushed the Fermi level back.", "Only the nearest neighbours are listed, so longer bonds may be left out. HSE06 often makes so wide a gap too narrow, by a few tenths of an eV or, in the widest, by over 2 eV, so levels may lie further from one edge or both than is given, and one just inside the true gap may be missed. The edges' error also passes into the formation energies of charged states, and of those with a shallow or localised carrier.", "Another form of this crystal is 3 meV per atom lower, so this one may be unstable to a distortion that this supercell can't hold."], "on_the_method": {"known_error": "Twenty donors' levels were 0.15 eV from measured ones on average, but the seven deeper than 0.1 eV were 0.4 off and the worst 1.4; formation energies were 0.5 eV off for Schottky and Frenkel pairs, nearly all in halides, and a like calculation of neutral oxygen vacancies was 0.8 eV off."}}, "run_times": {"this_property": ["Our DFT code, r²SCAN single point (8 atoms, 128 k-points): 6 s on 4 vCPUs (AMD EPYC).", "Our DFT code, HSE06 single point with band energies (8 atoms, 75 k-points, bands at 1 k-point): 10 s on 16 vCPUs (AMD EPYC).", "Our DFT code, r²SCAN single point with band energies (8 atoms, 245 k-points, bands at 4 k-points): 4 s on 4 vCPUs (AMD EPYC).", "Our DFT code, r²SCAN DFPT Γ-point phonons, permittivity and Born charges with their ground state (8 atoms, 128 k-points, further k-points of its own for the field's response): 21 s on 4 vCPUs (AMD EPYC).", "pydefect, finite-size charge corrections, 17 runs: 2 to 3 s each on 4 vCPUs (AMD EPYC), summing to 43 s.", "Its runs, timed or not, include those on the perfect crystal, and any on an element, but not those behind its hull of competing phases."]}}